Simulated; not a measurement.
{"formula": "Y4Sb2TeSe", "space_group": "P2/m", "property": "orbital make-up of the electronic states", "method": {"name": "r²SCAN+rVV10, with Löwdin's projections of the states", "program": "our DFT code", "known_error": "In our tests on 61 crystals, our DFT code and VASP agreed within 0.05 eV on a centre and 1 point on a share nine times in ten, but another choice of orbitals often changes a share by 10 to 60% of itself, and typically moves a centre by 0.1 eV, or by 0.3 for an early metal's d and 0.7 for a metal's p."}, "notes": ["Our DFT code projects the states on free atoms' orbitals, made orthogonal by Löwdin's method, and our own script averages over energy, so counts and shares are approximate.", "A shell's centre is the mean energy of the middle 80% of its filled states, over all its element's atoms, and its marks are the means around their 10% and 90% points. Its count includes its share of the bonds, so a formally empty shell has one too.", "Energies are from the Fermi level, and states are counted down to −17 eV. A shell may have gaps between its marks, so its centre is a mean and needn't be a level. Weight in a distant band can pull a mark far out, and the centre too.", "Densities of states are of both spins, and are converged to about 5%, except beside narrow peaks and in dips. Those at the Fermi level are averaged over about 0.1 eV, so beside a steep edge they take in its tail.", "The rest of the states lies in shells that aren't named, such as most elements' outer s, or in no orbital, as between the atoms. Most metals' empty p shells aren't projected on, so their neighbours' counts and shares take in part of that weight.", "The d shell of Y is wide enough to take in part of the neighbours' states, so its weight in the filled states and at the Fermi level can be too high.", "These states are calculated without spin–orbit coupling, which would split Sb 5p, Se 4p and Te 5p."], "values": {"filled_shells": {"Y 4d": {"electrons_per_atom": 2.1, "centre_eV": -3.41, "lower_mark_eV": null, "upper_mark_eV": -0.4}, "Sb 5s": {"electrons_per_atom": 1.5, "centre_eV": -9.99, "lower_mark_eV": -10.4, "upper_mark_eV": -9.2}, "Sb 5p": {"electrons_per_atom": 3.9, "centre_eV": -3.05, "lower_mark_eV": -4.6, "upper_mark_eV": -2.1}, "Te 5s": {"electrons_per_atom": 1.6, "centre_eV": -12.9, "lower_mark_eV": -13.0, "upper_mark_eV": -12.4}, "Te 5p": {"electrons_per_atom": 4.5, "centre_eV": -4.57, "lower_mark_eV": -5.7, "upper_mark_eV": -3.1}, "Se 4p": {"electrons_per_atom": 4.7, "centre_eV": -4.9, "lower_mark_eV": -5.7, "upper_mark_eV": -3.7}}, "states_at_the_fermi_level_per_eV_per_atom": 0.38, "mean_states_per_eV_per_atom_in_ranges_from_the_fermi_level": {"−1.5 to 0 eV": 0.17, "−0.3 to 0 eV": 0.34, "0 to 0.3 eV": 0.39, "0 to 1.5 eV": 0.67}, "shares_at_the_fermi_level_percent": {"Y 4d": 82, "Sb 5p": 6, "Te 5p": 3, "Se 4p": 2, "the rest": 7}, "states_at_the_fermi_level_per_eV_per_atom_of_its_element": {"Y 4d": 0.62, "Sb 5s": 0.004, "Sb 5p": 0.093, "Te 5s": 0.005, "Te 5p": 0.078, "Se 4p": 0.065}}, "structure": {"cell": {"a": 7.408, "b": 4.299, "c": 7.448, "beta": 109.47}, "sites": [["Y", "2m", 0.2464, 0, 0.7404], ["Y", "2n", 0.2523, 0.5, 0.2585], ["Sb", "1a", 0, 0, 0], ["Sb", "1f", 0, 0.5, 0.5], ["Te", "1e", 0.5, 0.5, 0], ["Se", "1g", 0.5, 0, 0.5]], "relaxed_in": "r²SCAN+rVV10", "starting_structure": "a calculated one from the Alexandria database"}, "ground_state": {"method": "r²SCAN+rVV10", "program": "our DFT code", "energy_above_hull_meV_per_atom": 26, "magnetic_order": "none"}, "notes_on_the_results": {"notes": ["Part of Y 4d lies far down, among the s bands, which pull its lower mark down to −8.7 eV, so that isn't given as a value.", "Within 1.5 eV of the Fermi level the density of states, per eV and atom and averaged over about 0.1 eV, is highest (1.04) at the upper end of that range. Within 1.5 eV of the Fermi level it is lowest (0.043) at −1.35 eV."]}, "run_times": {"this_property": ["Our DFT code, r²SCAN+rVV10 single point with density of states (8 atoms, 200 k-points, 1,500-point k-mesh for the density of states): 37 s on 16 vCPUs (AMD EPYC)."]}}